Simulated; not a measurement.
{"formula": "CrS", "space_group": "Cmcm", "property": "relaxed structure and ground state", "method": {"name": "PBEsol", "program": "dft", "in_general": "The crystal is relaxed with density functional theory in a plane-wave PAW code, using PBEsol, a GGA functional, with spin. DFT starts from a learned potential's guess (PET-MAD or PET-OMat) where that lies near the starting structure, and from the starting structure too where the guess goes far. A few collinear magnetic orders are tried wherever a moment survives, and the relaxation keeps the starting symmetry unless such an order lowers it. All this is at 0 K, for perfectly ordered crystals, without zero-point energy, spin–orbit coupling, a Hubbard U or long-range dispersion forces.", "caveats": ["The ground state's runs didn't search the filling of the open d or f shell, so a state of lower energy, perhaps with a gap, may have been missed."]}, "values": {"volume_Å3_per_atom": 12.91, "density_g_per_cm3": 5.41, "formation_energy_eV_per_atom": -0.562, "band_gap_eV": 0.0, "magnetic_order": "antiferromagnetic", "net_spin_moment_μB_per_formula_unit": 0.0, "largest_atomic_spin_moment_μB": 1.84}, "structure": {"cell": {"a": 3.292, "b": 5.416, "c": 5.794}, "sites": [["Cr", "4a", 0, 0, 0], ["S", "4c", 0, 0.3407, 0.25]], "relaxed_in": "PBEsol", "starting_structure": "a measured one from the Crystallography Open Database", "before_relaxation": {"space_group": "C2/c", "cell": {"a": 3.826, "b": 5.913, "c": 6.089, "beta": 101.6}, "sites": [["Cr", "4a", 0, 0, 0], ["S", "4e", 0, 0.32, 0.25]]}}, "measured": ["The calculation began from the structure of COD 9007443 (Jellinek, Acta Crystallographica, 1957, doi:10.1107/S0365110X57002200)."], "notes_on_the_results": {"notes": ["Relaxed CrS: space group Cmcm, 4 atoms in the primitive cell, 12.91 Å³ per atom, 5.41 g/cm³", "The crystal began in space group C2/c with 4 atoms in the primitive cell, and ended within 0.03 Å of this higher symmetry.", "Neighbours: Cr has 6 S (2 at 2.35 and 4 at 2.36 Å) and 2 Cr at 2.90 Å [CrS₆ octahedron, angles 85 to 95°]. S has 6 Cr (2 at 2.35 and 4 at 2.36 Å).", "DFT ends in this structure both from the starting structure and from a learned potential's guess.", "Formation energy: −0.562 eV per atom, from bcc Cr (space group Im-3m) and orthorhombic S₈ (space group Fddd).", "Magnetism: antiferromagnetic, with no net moment. Spins are opposed in all of the Cr–Cr pairs at 2.90 Å and in all at 3.17 Å. The spins form alternating (011) layers, 2.0 Å apart. The moments within atomic spheres, whose radii are about 0.4 of each atom's shortest bond and so grow with it, are Cr ±1.84 μB.", "This is the lowest state found from 28 collinear starts. On one structure close to the final one, rougher runs with fewer k-points give the states these energies in meV per Cr, by the share of Cr–Cr pairs that are opposed: this order (all at 2.90 Å, all at 3.17 Å, half at 3.23 Å, none at 4.29 Å, half at 4.34 Å and all at 5.63 Å), −138; all at 2.90 Å, none at 3.17 Å, none at 3.23 Å, all at 4.29 Å, all at 4.34 Å and none at 5.63 Å, −123; all at 2.90 Å, none at 3.17 Å, all at 3.23 Å, all at 4.29 Å, none at 4.34 Å and none at 5.63 Å, −115; all at 2.90 Å, all at 3.17 Å, half at 3.23 Å, none at 4.29 Å, half at 4.34 Å and none at 5.63 Å, −103; parallel, 0. With each relaxed and with the full k-points, this state lies 100 meV per Cr below parallel spins. The list leaves out further states, from −92 up.", "Band gap (PBEsol): none, so it is a metal. The density of states at the Fermi level, averaged over about 0.1 eV, is 0.39 per eV per atom."]}, "run_times": {"this_calculation": ["PBEsol single point, 33 runs: from 5 s (4 atoms, 168 k-points, spin-polarised) to 13 s (8 atoms, 240 k-points, spin-polarised, light settings) on 4 vCPUs (AMD EPYC), summing to 4.1 min.", "PBEsol single point, 9 runs (spin-polarised): from 6 s (8 atoms, 324 k-points, light settings) to 15 s (16 atoms, 192 k-points, light settings) on 16 vCPUs, summing to 76 s.", "PBEsol relaxation, 14 runs (spin-polarised): from 5 s (8 atoms, 360 k-points, 8 steps) to 2.3 min (16 atoms, 960 k-points, 6 steps) on 16 vCPUs, summing to 7.2 min.", "PBEsol relaxation, 4 runs (4 atoms): from 8 s (320 k-points, spin-polarised, 4 steps) to 16 s (256 k-points, spin-polarised, 10 steps) on 4 vCPUs (AMD EPYC), summing to 47 s.", "PBEsol single point with band energies (8 atoms, 1,920 k-points, bands at 370 k-points, spin-polarised): 20 s on 16 vCPUs (Intel Xeon).", "Together these used 2.7 vCPU-hours."]}}